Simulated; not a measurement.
{"formula": "PtZn2Ga8", "space_group": "C2/m", "property": "plasma frequency and Fermi velocity", "method": {"name": "r²SCAN", "program": "The DFT code and BoltzTraP2 26.3.1", "known_error": "In our tests on 28 metals, its plasma frequencies missed the measured ones by 13% in the median and were mostly too high, most of all in the magnets Fe and FeSn, at 1.7 and 2.6 times the measured."}, "notes": ["BoltzTraP2 interpolated the bands from 13473 irreducible k-points. The sums over the Fermi surface are at 300 K, without spin–orbit coupling. The plasma frequency is Drude's, unscreened. All electrons are taken to have one mean free path λ, which isn't calculated. Correlations that make electrons heavier are left out."], "structure": {"cell": {"a": 10.55, "b": 8.107, "c": 4.742, "beta": 103.05}, "sites": [["Pt", "2a", 0, 0, 0], ["Zn", "4i", 0.1248, 0, 0.5543], ["Ga", "4i", 0.2484, 0, 0.138], ["Ga", "4i", 0.3729, 0, 0.7054], ["Ga", "8j", 0.0636, 0.2823, 0.7865]], "relaxed_in": "r²SCAN", "starting_structure": "a calculated one from the Alexandria database"}, "values": {"plasma_frequency_eV": 5.5, "rms_fermi_velocity_1e5_m_per_s": 8.47, "resistivity_times_mean_free_path_1e-16_ohm_m2": 14.8, "lowest_plasma_frequency_eV": 4.3, "highest_plasma_frequency_eV": 6.7, "resistivity_times_mean_free_path_along_best_axis_1e-16_ohm_m2": 11.0, "resistivity_times_mean_free_path_along_worst_axis_1e-16_ohm_m2": 20.8}, "ground_state": {"method": "r²SCAN", "program": "dft", "energy_above_hull_meV_per_atom": 93, "magnetic_order": "none"}, "notes_on_the_results": {"notes": ["The plasma frequency is 6.70 eV at 2° from the normal to the ab plane, 5.22 along b and 4.30 at 2° from a, with a root mean square of 5.50. On their own k-mesh, these sums have 0.29 states per eV and atom at the Fermi level.", "The resistivity times λ is 11.0 × 10⁻¹⁶ Ω m² at 4° from the normal to the ab plane, 15.8 along b and 20.8 at 4° from a, with a harmonic mean of 14.8."]}, "run_times": {"this_property": ["r²SCAN single point with band energies, 19 runs (11 atoms, 252 k-points): from 7 s (bands at 113 k-points) to 93 s (bands at 2,245 k-points) on 16 vCPUs, summing to 12 min.", "BoltzTraP2, band interpolation and Boltzmann transport, 4 runs (11 atoms, 5 bands): from 9 s (113 irreducible k-points) to 38 s (2,322 irreducible k-points) on 4 vCPUs (AMD EPYC), summing to 72 s.", "BoltzTraP2, band interpolation and Boltzmann transport, 2 runs (11 atoms, 5 bands): 91 s (6,512 irreducible k-points) and 18 min (13,473 irreducible k-points) on 32 vCPUs (AMD EPYC).", "Together these used 14 vCPU-hours."]}}